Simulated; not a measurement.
{"formula": "AlBS3", "space_group": "Cmc2_1", "property": "refractive index and optical absorption", "method": {"name": "r²SCAN+rVV10 by independent particles, moved to HSE06's gap, without excitons, local fields, phonons or spin–orbit coupling", "program": "dft", "known_error": "In our tests on 54 crystals with direct gaps over 1.2 eV, it missed the refractive index measured below the gap by 3% on average, while Abbe numbers were about a quarter too high, and absorption near the edge was often only half the measured."}, "notes": ["Local fields would lower the index and the absorption most for light polarised perpendicular to its layers. In our tests on four layered semiconductors, that index less the one within the layers was 0.2 to 0.6 too high, so a large birefringence may be half the real one, and a small one many times too small or of the wrong sign.", "The onsets share the error of HSE06's gap. In our tests on 150 semiconductors to which it gave 1 to 4 eV, HSE06 missed the measured gap by 0.3 eV on average, and was up to about 1 eV too narrow in ionic ones.", "The remaining notes are on the crystal's structure and ground state.", "The gap in r²SCAN+rVV10 is typically 20 to 30% too narrow, by our tests."], "values": {"refractive_index_at_long_wavelengths": 2.39, "electronic_permittivity": 5.73, "refractive_index_at_589_nm": 2.48, "refractive_index_at_589_nm_by_polarisation": {"along a": 2.51, "along b": 2.39, "along c": 2.53}, "birefringence_at_long_wavelengths": 0.125, "birefringence_at_589_nm": 0.14, "abbe_number": 24, "onset_of_direct_absorption_at_1_per_μm_eV": 3.66, "onset_above_band_gap_eV": 0.45, "onset_of_direct_absorption_at_10_per_μm_eV": 4.98, "direct_absorption_at_589_nm_per_μm": 0, "efficiency_of_an_ideal_solar_cell_0.5_μm_thick_by_direct_absorption_percent": 0.7}, "structure": {"cell": {"a": 3.3, "b": 18.433, "c": 5.489}, "sites": [["Al", "4a", 0, 0.1697, 0], ["B", "4a", 0, 0.3781, 0.0597], ["S", "4a", 0, 0.0739, 0.6961], ["S", "4a", 0, 0.2833, 0.2223], ["S", "4a", 0, 0.388, 0.7194]], "relaxed_in": "r²SCAN+rVV10", "starting_structure": "a calculated one from the Alexandria database"}, "ground_state": {"method": "r²SCAN+rVV10", "program": "dft", "energy_above_hull_meV_per_atom": 38, "magnetic_order": "none"}, "notes_on_the_results": {"notes": ["Every transition is moved up by 0.67 eV, which makes the least direct gap 3.21 eV, as in HSE06. That is also its band gap.", "The transition across r²SCAN+rVV10's least direct gap, at Γ, is forbidden or nearly so: its Kane energy 2|p|²/m is under 0.01 eV. The first transition at that point whose mean Kane energy is 1 eV or more lies 2.15 eV higher.", "Direct absorption that is under 1 per μm, but can still matter in a thick piece, begins at the least direct gap of 3.21 eV.", "Some polarisation reaches 1 per μm at 3.54 eV, and at 4.00 eV all of them do, a spread of 0.46 eV. By axis, it is first reached at 3.54 eV along a, 3.93 eV along b and 4.00 eV along c.", "Up to 10 eV, the mean ε₂, smoothed, has a peak of 15 at 7.2 eV."]}, "run_times": {"this_property": ["HSE06 single point with band energies (10 atoms, 100 k-points, bands at 3 k-points): 23 s on 16 vCPUs (AMD EPYC).", "r²SCAN+rVV10 single point with independent-particle optics, 2 runs (10 atoms, 135 k-points): 18 s (1 k-point for the optics, 18 empty bands) and 76 s (35 empty bands) on 4 vCPUs (AMD EPYC).", "Together these used 12 vCPU-minutes."]}}